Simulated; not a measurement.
{"formula": "NaEuPS4", "space_group": "P2_1/m", "property": "lattice thermal conductivity", "of": {"temperature_K": 300}, "method": {"name": "harmonic phonons by finite displacements in r²SCAN", "program": "Our DFT code for the forces and phonopy 4.13 for the interpolation, with our own scripts for the force constants and sums", "known_error": "In our tests of r²SCAN, 11 of 136 crystals with a measured structure had an imaginary mode, and in 7 crystals whose lowest mode was at 20i to 73i cm⁻¹, VASP's lay within 9 cm⁻¹ of it."}, "notes": ["The remaining notes are on the crystal's structure and ground state.", "r²SCAN can make the volume of a compound of divalent Eu 5% too small.", "r²SCAN puts europium's filled 4f states too high, so the real gap may be much wider than r²SCAN's.", "r²SCAN can choose the wrong magnetic order, or give one to a crystal that really has none."], "caution": "Some of these results are doubtful; see the notes after them.", "structure": {"cell": {"a": 6.508, "b": 6.556, "c": 8.225, "beta": 104.73}, "sites": [["Na", "2e", 0.2309, 0.25, 0.0451], ["Eu", "2e", 0.2234, 0.25, 0.546], ["P", "2e", 0.7828, 0.25, 0.7059], ["S", "2e", 0.5763, 0.25, 0.853], ["S", "2e", 0.6377, 0.25, 0.4533], ["S", "4f", 0.0171, 0.5029, 0.2455]], "relaxed_in": "r²SCAN", "starting_structure": "a calculated one from the Open Quantum Materials Database"}, "values": {"conductivity_W_per_m_K": null}, "ground_state": {"method": "r²SCAN", "program": "our DFT code", "energy_above_hull_meV_per_atom": 10, "magnetic_order": "ferromagnetic", "kind_of_order_is_decided_in_this_method": false}, "notes_on_the_results": {"notes": ["No conductivity was calculated, since the Boltzmann equation needs every phonon to be real.", "There are imaginary modes at 4 of the 8 wavevectors that were calculated. The lowest calculated mode is 55i cm⁻¹ at Γ. It has 65% of its kinetic energy on S and 27% on Na, and moves the atoms mostly along b. So the crystal would distort at 0 K, unless zero-point motion prevents it. Heat can make such a structure stable, which harmonic phonons can't show.", "The remaining notes are on the crystal's structure and ground state.", "The crystal lies 10 meV per atom above another structure of this formula, one from our own calculations in space group Ama2.", "The magnetic order is undecided, since the lowest states are too close to rank with confidence."]}, "run_times": {"this_property": ["Our DFT code, r²SCAN single point, 110 runs (spin-polarised): from 36 s (14 atoms, 192 k-points) to 8.1 min (28 atoms, 96 k-points) on 16 vCPUs (Intel Xeon), summing to 4.4 h.", "Our DFT code, PBEsol+U single point (14 atoms, 30 k-points, spin-polarised): 20 s on 4 vCPUs (Intel Xeon).", "Our DFT code, PBEsol+U single point (14 atoms, 120 k-points, spin-polarised): 18 s on 16 vCPUs (Intel Xeon).", "Our DFT code, PBEsol+U relaxation (14 atoms, 30 k-points, spin-polarised, 8 steps): 17 s on 16 vCPUs (Intel Xeon).", "Our DFT code, PBEsol+U single point with band energies, 3 runs (14 atoms, 120 k-points, spin-polarised): from 17 s (bands at 26 k-points) to 30 s (bands at 77 k-points) on 16 vCPUs (Intel Xeon), summing to 70 s.", "Our DFT code, PBEsol+U DFPT permittivity and Born charges with their ground state (14 atoms, 54 k-points, further k-points of its own for the field's response, spin-polarised): 1.7 min on 16 vCPUs (Intel Xeon).", "phonopy, phonon spectrum and thermal properties from given force constants (14 atoms): 3 s on 4 vCPUs (AMD EPYC).", "phonopy, phonon density of states from given force constants (14 atoms): 3 s on 4 vCPUs (AMD EPYC).", "Together these used 71 vCPU-hours."]}}